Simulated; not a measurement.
{"formula": "HgZnSe2", "space_group": "Pmn2_1", "property": "electric field gradients and quadrupole couplings", "method": {"name": "r²SCAN+rVV10", "program": "dft", "known_error": "These runs use's own PAW data, which differ from the ground state's."}, "notes": ["The gradients are for atoms at rest. Vzz is the tensor's principal value of largest size. A coupling is the size of eQVzz/h, for the isotope's tabulated quadrupole moment Q (Stone, IAEA, INDC(NDS)-0833, 2021). A site's number counts its element's sites in the structure's order.", "Spin–orbit coupling is left out, which can move the gradients at and beside Hg. In our tests it moved some heavy elements' by next to nothing, and Bi's in Bi₂Se₃ by over half.", "We haven't compared a gradient at Hg with measurement, so the known error doesn't cover it."], "caution": "The crystal's structure or ground state is in some doubt; see the notes after the results.", "structure": {"cell": {"a": 4.126, "b": 7.275, "c": 6.785}, "sites": [["Hg", "2a", 0, 0.0999, 0], ["Zn", "2a", 0, 0.4208, 0.4967], ["Se", "2a", 0, 0.1036, 0.6089], ["Se", "2a", 0, 0.4406, 0.134]], "relaxed_in": "r²SCAN+rVV10", "starting_structure": "a calculated one from the Alexandria database"}, "values": {"sites": {"Hg": {"Vzz_1e21_V_per_m2": -5.38, "asymmetry": 0.4, "Vzz_axis": "at 26° to its shortest bond (to Se)", "isotope": "201Hg", "quadrupole_coupling_size_MHz": 50.3, "highest_NQR_line_MHz": 25.8}, "Zn": {"Vzz_1e21_V_per_m2": -0.84, "asymmetry": 0.7, "isotope": "67Zn", "quadrupole_coupling_size_MHz": 2.48, "highest_NQR_line_MHz": 0.689}, "Se1": {"Vzz_1e21_V_per_m2": 3.55, "asymmetry": 0.07}, "Se2": {"Vzz_1e21_V_per_m2": 4.85, "asymmetry": 0.15}}}, "ground_state": {"method": "r²SCAN+rVV10", "program": "dft", "energy_above_hull_meV_per_atom": 33, "magnetic_order": "none"}, "notes_on_the_results": {"notes": ["The remaining notes are on the crystal's structure and ground state.", "Another structure of this formula, one from Alexandria in space group I-42d, lies 17 meV per atom below the crystal.", "In r²SCAN+rVV10, a gap as narrow as this crystal's is often half the real one, or less."]}, "run_times": {"this_property": ["r²SCAN+rVV10 single point with electric field gradients (8 atoms, 180 k-points): 41 s on 4 vCPUs (Intel Xeon)."]}}